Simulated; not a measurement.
{"formula": "PbClF", "space_group": "P4/nmm", "property": "Seebeck coefficient against doping and temperature", "of": {"carriers": "electrons"}, "method": {"name": "Boltzmann equation at a constant relaxation time, on r²SCAN's bands with spin–orbit coupling", "program": "The DFT code and BoltzTraP2 26.3.1", "known_error": "In our only tests with gaps over 1 eV in r²SCAN, on three oxides and TiCoSb, whose gaps reach 2.2 eV, it fell short of all 14 measured coefficients, typically by a third."}, "notes": ["BoltzTraP2 interpolated the bands from 304 k-points that symmetry leaves distinct, and misses further points near the edges by about 1 meV.", "Each mass is that of one parabolic band with as many electrons and the same conductivity or Seebeck coefficient.", "The values without an axis are for grains of all orientations side by side.", "While one sign of carrier conducts, the coefficient depends on how the relaxation time changes with energy, and not on its length. The second set of values has scattering in proportion to the density of states, which in doped crystals missed measurements by more, nearly always falling short, and sometimes had the wrong sign.", "Doping only moves the Fermi level in the static crystal's bands, which is crude at 10²¹ per cm³. Phonon drag and polarons are left out, and whether the crystal can be so doped or so heated isn't calculated.", "The remaining notes are on the crystal's structure and ground state.", "Without spin–orbit coupling, the gap in r²SCAN of a halide of Tl or Pb is typically about 10% too narrow.", "With spin–orbit coupling a gap in r²SCAN is usually too narrow, so it needn't be nearer the real one than the gap without."], "structure": {"origin_choice": 2, "cell": {"a": 4.108, "c": 7.262}, "sites": [["Pb", "2c", 0.25, 0.25, 0.2043], ["Cl", "2c", 0.25, 0.25, 0.6502], ["F", "2a", 0.75, 0.25, 0]], "relaxed_in": "r²SCAN", "starting_structure": "a measured one from the Crystallography Open Database"}, "values": {"net_doping_per_cm3": [1e+18, 1e+19, 1e+20, 1e+21], "seebeck_coefficient_microvolt_per_K": {"300 K": [-412, -221, -73, -63], "600 K": [-507, -312, -142, -97], "900 K": [-586, -390, -214, -124]}, "seebeck_coefficient_with_scattering_by_density_of_states_microvolt_per_K": {"300 K": [-360, -175, -44, 46], "600 K": [-450, -256, -86, 42], "900 K": [-504, -308, -124, 18]}, "seebeck_coefficient_by_axis_microvolt_per_K": {"a": {"300 K": [-412, -220, -73, -64], "600 K": [-506, -311, -140, -94], "900 K": [-583, -387, -211, -120]}, "c": {"300 K": [-412, -221, -74, -61], "600 K": [-508, -313, -143, -100], "900 K": [-588, -392, -216, -129]}}, "conductivity_over_relaxation_time_1e18_per_ohm_m_s": {"300 K": [0.053, 0.53, 4.9, 36], "600 K": [0.05, 0.5, 4.7, 33], "900 K": [0.045, 0.45, 4.2, 29]}, "conductivity_over_relaxation_time_by_axis_1e18_per_ohm_m_s": {"a": {"300 K": [0.042, 0.42, 3.9, 28], "600 K": [0.04, 0.4, 3.7, 25], "900 K": [0.035, 0.35, 3.3, 22]}, "c": {"300 K": [0.075, 0.75, 7.0, 51], "600 K": [0.071, 0.71, 6.7, 47], "900 K": [0.064, 0.64, 6.0, 43]}}, "fermi_level_above_the_conduction_band_bottom_eV": {"300 K": [-0.06, 0.01, 0.14, 0.42], "600 K": [-0.17, -0.05, 0.12, 0.39], "900 K": [-0.32, -0.14, 0.07, 0.35]}, "conductivity_mass_in_electron_masses": {"300 K": [0.53, 0.53, 0.57, 0.79], "600 K": [0.56, 0.56, 0.6, 0.86], "900 K": [0.63, 0.63, 0.67, 0.97]}, "seebeck_mass_in_electron_masses": {"300 K": [0.53, 0.53, 0.55, 2.1], "600 K": [0.56, 0.56, 0.6, 1.7], "900 K": [0.68, 0.69, 0.78, 1.6]}, "highest_power_factor_over_relaxation_time_1e10_W_per_m_K2_s": {"300 K": 14, "600 K": 31, "900 K": 45}, "doping_at_that_power_factor_per_cm3": {"300 K": 1e+21, "600 K": 1e+21, "900 K": 1e+21}, "seebeck_coefficient_at_that_power_factor_microvolt_per_K": {"300 K": -63, "600 K": -97, "900 K": -124}, "with_a_coefficient_of_at_least_100_microvolt_per_K": {"highest_power_factor_over_relaxation_time_1e10_W_per_m_K2_s": {"300 K": 3.1, "600 K": 27}, "doping_at_that_power_factor_per_cm3": {"300 K": 3e+19, "600 K": 8e+20}, "seebeck_coefficient_at_that_power_factor_microvolt_per_K": {"300 K": -137, "600 K": -100}}, "gap_of_these_bands_eV": 3.55}, "ground_state": {"method": "r²SCAN", "program": "dft", "energy_above_hull_meV_per_atom": 0, "magnetic_order": "none"}, "notes_on_the_results": {"notes": ["The bands have a gap of 3.55 eV, against a gap of 3.90 eV without spin–orbit coupling.", "Within 0.3 eV of their bottom, the conduction bands have minima at Z (one valley). Valleys with a barrier of under 15 meV between them count as one.", "The highest power factor is sought among the dopings of 10¹⁷ to 10²¹ per cm³ that give the coefficient the carriers' own sign, and leave the Fermi level within 0.5 eV of the gap. At 300, 600 and 900 K it is still rising at one of those limits. At 300 and 600 K its coefficient is under 100 μV/K in size, so the carriers' own conduction of heat would leave a poor thermoelectric."]}, "run_times": {"this_property": ["r²SCAN+SOC single point with band energies, 2 runs (6 atoms, 72 k-points): 13 s (bands at 10 k-points) and 14 s (bands at 40 k-points) on 4 vCPUs.", "r²SCAN+SOC single point with band energies, 2 runs (6 atoms, 72 k-points): 10 s (bands at 139 k-points) and 11 s (bands at 147 k-points) on 16 vCPUs (AMD EPYC).", "BoltzTraP2, band interpolation and Boltzmann transport (6 atoms, 8 bands, 304 irreducible k-points): 12 s on 4 vCPUs (Intel Xeon).", "BoltzTraP2, band interpolation and search for valleys (6 atoms, 8 bands, 304 irreducible k-points): 10 s on 4 vCPUs (Intel Xeon).", "Together these used 8.9 vCPU-minutes."]}}